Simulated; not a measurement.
{"series": "The residual resistivity of NiAl (CsCl type) with Si on sites of Al", "what_changes": "their number", "about": "These values are gathered from the members' own records, and the series may have further members that aren't given here. A pair of members is compared in the methods that have both. The methods disagree on it if two put it in opposite orders, each by more than any stated margin, and it's otherwise too close to tell if one is within that margin. Signs are counted likewise. A percentage is null where the mean size is within the margin. Agreement between methods doesn't show that they're right.", "quantities": [{"quantity": "the residual resistivity, in µΩ·cm", "methods_and_checks": ["The Kubo–Greenwood formula on plane-wave DFT in VASP, with our own extrapolation from an added scattering rate η to none, in three random supercells of about 200 sites, with their atoms at rest after relaxations by a learned potential and then PBEsol. The cells' scatter leaves a value unsure by several per cent or more, in all the methods alike, so close members' order is unsure. We didn't calculate whether a crystal would hold so much disorder. We compared about 680 of our results with about 3 defects for each 100 sites, in PBEsol, with the dilute limit by another method and program, which they needn't match exactly. In hosts with ample carriers, about 530 defects with no spin gave a median of 0.99 times that limit, with four fifths between 0.78 and 1.22 times, and all between 0.3 and 2.5. Another 70 weak scatterers, whose limit is under 5 µΩ·cm, gave 0.8 to 2.3 times, and 34 that were run with spin 0.2 to 1.9. In semimetals and other hosts with few carriers, 46 gave 0.1 to 3.3 times. That leaves out the cases that we call unresolved and ten whose guests lay in another place, and no larger amount was compared. The functionals share these errors, so their spread is no bound on them. This method narrowly passed its lab check on crystals. r²SCAN (or PBEsol, for three with moments) was off by a factor of 1.32 on average, where our limit for passing is 1.35, against the measured residual resistivities of 21 crystals with 2 to 26% of vacancies or solutes. It gave 0.6 to 1.3 times the measured value, but 3.5 times for one nitride whose perfect crystal is unstable. It put in the right order all ten pairs that differ only in amount, and whose measured values differ by over 20%. None had interstitials or exchanged atoms, and none was of NiAl, TiN, Ru, Mo, Rh or Ir."], "members": [{"member": "6.1 for each 100 of all its sites, which is 12% of its Al sites", "r²SCAN": 3.7, "PBEsol": 3.5, "LDA": 3.5}, {"member": "11.8 for each 100 of all its sites, which is 24% of its Al sites", "r²SCAN": 7.8, "PBEsol": 7.6, "LDA": 7.6}, {"member": "25.0 for each 100 of all its sites, which is 50% of its Al sites", "r²SCAN": 13.4, "PBEsol": 13.0, "LDA": 12.9}], "agreement": {"margin": 2.0, "all methods": {"on_each_member's_sign": {"agree": 3, "disagree": 0}, "on_each_pair's_order": {"agree": 3, "disagree": 0}}, "PBEsol against r²SCAN": {"on_each_member's_sign": {"agree": 3, "disagree": 0}, "on_each_pair's_order": {"agree": 3, "disagree": 0}, "mean_difference": -0.267, "mean_absolute_difference_as_percent_of_the_mean_size": 3.2, "mean_absolute_difference_in_changes_between_members_as_percent_of_their_mean_size": 2.1}, "LDA against r²SCAN": {"on_each_member's_sign": {"agree": 3, "disagree": 0}, "on_each_pair's_order": {"agree": 3, "disagree": 0}, "mean_difference": -0.3, "mean_absolute_difference_as_percent_of_the_mean_size": 3.6, "mean_absolute_difference_in_changes_between_members_as_percent_of_their_mean_size": 3.1}}}]}